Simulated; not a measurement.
{"formula": "Eu(OH)I", "space_group": "C2/m", "property": "lattice thermal conductivity", "of": {"temperature_K": 600}, "method": {"name": "the phonons' Boltzmann equation with three-phonon, four-phonon and isotope scattering but none by spins, and wave-like tunnelling between branches, on forces from r²SCAN", "program": "The DFT code, phono3py 4.13 and FourPhonon 1.3, with our own scripts for the force constants", "known_error": "In our tests near 300 K, some in PBEsol, crystals that were too anharmonic for this method or had imaginary modes came out at 0.3 to 4 times the measured value."}, "notes": ["The crystal is taken as perfectly ordered, and any mixing of its elements on one kind of site, as in a solid solution, would usually lower the conductivity, and greatly if their masses differ widely.", "The forces are those of the ferromagnetic state that was calculated, at 0 K. Heat that the spins carry is left out, and so is their scattering of phonons. That scattering would lower the lattice's part, above all where the spins are disordered. In our test at 300 K, MnF₂, MnO and MnTe, and NiO and Fe₂O₃ with a U, came out at 0.7 to 1.4 times their measured conductivities, but Cr₂O₃ at 3.4 times.", "Wavevectors q are in the reciprocal axes of the conventional cell.", "The values leave out spin–orbit coupling.", "The remaining notes are on the crystal's structure and ground state.", "r²SCAN can make the volume of a compound of divalent Eu 5% too small.", "r²SCAN puts europium's filled 4f states too high, so the real gap may be much wider than r²SCAN's.", "With spin–orbit coupling a gap in r²SCAN is usually too narrow, so it needn't be nearer the real one than the gap without.", "r²SCAN can choose the wrong magnetic order, or give one to a crystal that really has none."], "caution": "Some of these results are doubtful; see the notes after them.", "structure": {"cell": {"a": 12.005, "b": 4.341, "c": 7.47, "beta": 108.24}, "sites": [["Eu", "4i", 0.2005, 0, 0.2788], ["O", "4i", 0.3407, 0, 0.5995], ["H", "4i", 0.4229, 0, 0.6096], ["I", "4i", 0.1006, 0, 0.8045]], "relaxed_in": "r²SCAN", "starting_structure": "a calculated one, made by putting other elements into a structure from the Materials Project or the Crystallography Open Database and relaxing it with the learned potential PET-OMat"}, "values": {"conductivity_W_per_m_K": null}, "ground_state": {"method": "r²SCAN", "program": "dft", "energy_above_hull_meV_per_atom": 0, "magnetic_order": "ferromagnetic"}, "notes_on_the_results": {"notes": ["The conductivity isn't settled, since in displacements as large as thermal motion's at 600 K the cubic forces are 36.9% of the harmonic ones, and we trust force constants of the lattice at rest only up to 30%. The fitted force constants give no imaginary phonon.", "The calculation gives its phonons a mean width of 25.8% of their frequencies, counting none as over 100%, which is too wide for the method, whose limit is 8%. That width may be the method's error, since the crystal has stiff bonds, with phonons up to 3745 cm⁻¹, and where such bonds swing, as in a molecular ion, this method can overstate four-phonon scattering. Without four-phonon scattering, whose calculated rates are unsure once they are so high, the mean width would be 3.3%. The solution itself came to 0.74 W/(m K), as a mean over directions. That and the figures below may be far off, and count as no values. In our tests, crystals that were too anharmonic mostly came out at 0.4 to 0.9 times their measured conductivities, but CuI at 4 times. The force constants were fitted to the forces in 178 randomly displaced supercells, with Born charges found by perturbation theory with PBEsol+U, on the crystal as relaxed in that, with a U of 8.8 eV on Eu.", "By direction, the solution came to 1.18 W/(m K) along a, 0.72 along b and 0.35 along c, and its principal values are 0.30, 0.72 and 1.19. The lowest lies 4° from the normal to a and b.", "The heat capacity is 1.58 MJ/(m³ K). In displacements as large as classical thermal motion's, the cubic forces are 37% of the harmonic ones. The strongest bonds set that figure, which says little of a loosely held atom. Over all the modes, most of which carry little heat, the phonons' widths are on average 25.8% of their frequencies, and would be 3.3% without four-phonon scattering. Four-phonon collisions make 49% of the scattering of those that carry the heat.", "Half of the heat is carried by phonons below 33 cm⁻¹, and nine tenths below 119, in a spectrum that reaches 3745 and whose widest gap runs from 666 to 3741. Half is carried by free paths of over 3.2 nm, in modes that hold 1.9% of the heat capacity. Half is carried by phonons that are faster than 1.4 km/s, and half by those that live longer than 2.0 ps. These medians follow whichever modes still carry the heat, so more scattering can raise them. Those figures are of the mean over directions. In the worst one, half of the heat is carried by modes that hold 0.85% of the heat capacity, and the carriers' velocities have a median component that way of 0.85 km/s, and their lifetimes a median of 2.5 ps. In the best, those are 0.46%, 1.1 km/s and 4.4 ps.", "By frequency, in steps of 50 cm⁻¹ from zero, the shares of the heat are 63, 21, 6, 0, 1 and 6%, with 3% above 300. By branch, counted from the lowest at each wavevector, the first 6 carry 20, 22, 18, 7, 6 and 3%, and the other 18 together 24%.", "These are the 8 modes with the largest shares of the heat on this mesh of 1,350 wavevectors, each with its number of equivalent wavevectors, its frequency, speed and lifetime, and their joint share: branch 3 at q = (0, 1/15, 0), ×2, 16 cm⁻¹, 3.1 km/s, 27 ps, 4.4%; branch 3 at q = (1/5, 1/15, 0), ×4, 22 cm⁻¹, 2.7 km/s, 8.5 ps, 1.9%; branch 3 at q = (1/5, 0, 0), ×2, 17 cm⁻¹, 2.8 km/s, 12 ps, 1.8%; branch 3 at q = (0, 1/15, 1/9), ×4, 19 cm⁻¹, 2.6 km/s, 6.0 ps, 1.2%; branch 2 at q = (1/5, 0, 0), ×2, 8 cm⁻¹, 1.4 km/s, 30 ps, 1.1%; branch 2 at q = (1/5, 1/15, −1/9), ×4, 14 cm⁻¹, 1.6 km/s, 14 ps, 1.1%; branch 3 at q = (0, 2/15, 1/9), ×4, 33 cm⁻¹, 2.8 km/s, 5.4 ps, 1.0%; branch 2 at q = (0, 1/15, 0), ×2, 7 cm⁻¹, 1.4 km/s, 28 ps, 1.0%. The modes nearest Γ also stand for the longer waves that the mesh misses, so their shares, and those of the lowest frequencies, depend on the mesh. The four-phonon rates are sampled at random, so the lifetime and share of a mode that is scattered mostly that way can be far off.", "It would be 79% higher without four-phonon scattering, the same with one isotope of each element, and the same by relaxation times, which treat every collision as resisting the flow. Tunnelling between modes gives 52% of it, or 0.38 W/(m K), which is left out of the shares of the heat above. Our own correction for the longest sound waves, which phono3py's mesh samples poorly, gives 5% of the conductivity. In grains of 100 nm, whose walls scatter every phonon, it is 0.70 W/(m K), or 95% as much. That includes 0.38 W/(m K) of tunnelling, which was calculated again with the walls' scattering added to the modes' widths. Of the heat in those grains, tunnelling aside, half is carried below 37 cm⁻¹ and nine tenths below 250, and the lowest three branches carry 56%. With tunnelling, the conductivity within such a grain is 1.15 W/(m K) along a, 0.66 along b and 0.33 along c. Tunnelling isn't calculated again for the mean values without four-phonon scattering and with one isotope of each element, but is held at 0.38 W/(m K).", "By the fitted force constants, the lowest optical mode at Γ is 40 cm⁻¹, moving the atoms mostly along a, with 69% of its kinetic energy on Eu and 28% on I; and the lowest mode of the waves that double the cell, at q = (0, 0, 1/2), is 15 cm⁻¹, moving the atoms mostly along b, with 56% of its kinetic energy on Eu and 38% on I. Under 40 cm⁻¹ the fit can be off by tens of cm⁻¹, and can hide a weak instability. A mode can be low because its atoms are heavy, so these shares needn't show which atom is held most loosely.", "At 600 K its phonons are strongly damped. Heat then also shifts their frequencies, which is left out, and can change the value by a third or more. The widths and the four-phonon share may be too high, and the conductivity too low, since the crystal has stiff bonds, with phonons up to 3745 cm⁻¹, and where such bonds swing, as in a molecular ion, this method can overstate four-phonon scattering. Hydrogen's zero-point motion is large, and its effect on the force constants is left out. In our test, r²SCAN gave LiH 1.5 times its measured conductivity, and NaH 3 times a pressed pellet's.", "A separate calculation of its harmonic spectrum, by frozen waves, found no imaginary mode at its own wavevectors.", "The remaining notes are on the crystal's structure and ground state.", "Going by its formulas, the lowest mixture of competing phases holds more trivalent Eu than the crystal does. r²SCAN binds that ion too weakly, and so puts the crystal too low against that mixture."]}, "run_times": {"this_property": ["Drawing of randomly displaced supercells: 2 s on 4 vCPUs (Intel Xeon).", "r²SCAN single point, 172 runs (spin-polarised): from 11 s (24 atoms, 12 k-points) to 90 s (40 atoms, 24 k-points) on 16 vCPUs, summing to 80 min.", "r²SCAN single point, 10 runs (24 atoms, spin-polarised): from 23 s to 69 s (both of those: 2×2×2 k-mesh) on 4 vCPUs (Intel Xeon), summing to 10 min.", "PBEsol+U single point, 2 runs (8 atoms, spin-polarised): 19 s (60 k-points) and 48 s (240 k-points) on 4 vCPUs (Intel Xeon).", "PBEsol+U relaxation (8 atoms, 60 k-points, spin-polarised, 7 steps): 22 s on 4 vCPUs (Intel Xeon).", "PBEsol+U single point with band energies (8 atoms, 240 k-points, bands at 86 k-points, spin-polarised): 19 s on 16 vCPUs (Intel Xeon).", "PBEsol+U single point with band energies (8 atoms, 240 k-points, bands at 20 k-points, spin-polarised): 48 s on 4 vCPUs (Intel Xeon).", "PBEsol+U DFPT permittivity and Born charges with their ground state (8 atoms, 60 k-points, further k-points of its own for the field's response, spin-polarised): 34 s on 16 vCPUs (Intel Xeon).", "phono3py and FourPhonon, phonon Boltzmann transport with three-phonon scattering and randomly sampled four-phonon processes, after a fit of force constants to given forces (8 atoms, 1,350 three-phonon q-points): 5.1 min on 16 vCPUs (AMD EPYC).", "Together these used 24 vCPU-hours."]}}